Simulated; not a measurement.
{"series": "The ions of Hf(NMe2)₄₋ₙ(NEtMe)ₙ, in the gas", "what_changes": "the number of NMe2 ligands that NEtMe replaces, n", "about": "These values are gathered from the members' own records, and the series may have further members that aren't given here. A pair of members is compared in the methods that have both. The methods disagree on it if two put it in opposite orders, each by more than any stated margin, and it's otherwise too close to tell if one is within that margin. Signs are counted likewise. A percentage is null where the mean size is within the margin. Agreement between methods doesn't show that they're right.", "quantities": [{"quantity": "the vertical ionisation energy, in eV", "methods_and_checks": ["Single points in PySCF, in a triple-zeta basis with diffuse functions (quadruple zeta for CCSD(T)), on ωB97X-D3(BJ) structures, with a shared spin–orbit shift and, unless the value is vertical, zero-point energy. A member may never have been made. The check that follows covers only the members that are marked as within it. On 24 measured vertical ionisation energies of transition metals' compounds (d⁰ and d¹⁰ halides and oxides, metallocenes and two carbonyls), ωB97M-V is off by a mean of 0.22 eV (2.3%), which passes the limit of 5% that was set beforehand, as do its trends."], "members": [{"member": "Hf(NMe2)4", "ωB97M-V": 7.58, "PBE0-D3(BJ)": 7.06, "r²SCAN-D4": 6.7, "B2GP-PLYP-D3(BJ)": 7.54}, {"member": "Hf(NMe2)3(NEtMe)", "ωB97M-V": 7.52, "PBE0-D3(BJ)": 7.06, "r²SCAN-D4": 6.77, "B2GP-PLYP-D3(BJ)": 7.47}, {"member": "Hf(NEtMe)4", "ωB97M-V": 7.4, "PBE0-D3(BJ)": 6.93, "r²SCAN-D4": 6.58, "B2GP-PLYP-D3(BJ)": 7.35}], "agreement": {"margin": 0.05, "all methods": {"on_each_member's_sign": {"agree": 3, "disagree": 0}, "on_each_pair's_order": {"agree": 2, "disagree": 1}}, "PBE0-D3(BJ) against ωB97M-V": {"on_each_member's_sign": {"agree": 3, "disagree": 0}, "on_each_pair's_order": {"agree": 2, "disagree": 0, "too_close_to_tell": 1}, "mean_difference": -0.483, "mean_absolute_difference_as_percent_of_the_mean_size": 6.4, "mean_absolute_difference_in_changes_between_members_as_percent_of_their_mean_size": 33.3}, "r²SCAN-D4 against ωB97M-V": {"on_each_member's_sign": {"agree": 3, "disagree": 0}, "on_each_pair's_order": {"agree": 2, "disagree": 1}, "mean_difference": -0.817, "mean_absolute_difference_as_percent_of_the_mean_size": 10.9, "mean_absolute_difference_in_changes_between_members_as_percent_of_their_mean_size": 72.2}, "B2GP-PLYP-D3(BJ) against ωB97M-V": {"on_each_member's_sign": {"agree": 3, "disagree": 0}, "on_each_pair's_order": {"agree": 3, "disagree": 0}, "mean_difference": -0.0467, "mean_absolute_difference_as_percent_of_the_mean_size": 0.6, "mean_absolute_difference_in_changes_between_members_as_percent_of_their_mean_size": 5.6}}}, {"quantity": "the adiabatic ionisation energy, in eV", "methods_and_checks": ["Single points in PySCF, in a triple-zeta basis with diffuse functions (quadruple zeta for CCSD(T)), on ωB97X-D3(BJ) structures, with a shared spin–orbit shift and, unless the value is vertical, zero-point energy. A member may never have been made. Each ion has the lowest form that any start reached. Other isomers weren't searched for, and may lie lower. The check that follows covers only the members that are marked as within it. On 23 measured adiabatic ionisation energies of transition metals' compounds (small oxides, carbonyls, Cp compounds and three monofluorides), ωB97M-V is off by a mean of 0.22 eV (2.9%), which passes the limit of 5% that was set beforehand, as do its trends."], "members": [{"member": "Hf(NMe2)4", "ωB97M-V": 6.95, "PBE0-D3(BJ)": 6.75, "r²SCAN-D4": 6.57, "B2GP-PLYP-D3(BJ)": 6.89}, {"member": "Hf(NMe2)3(NEtMe)", "ωB97M-V": 6.92, "PBE0-D3(BJ)": 6.71, "r²SCAN-D4": 6.56, "B2GP-PLYP-D3(BJ)": 6.86}, {"member": "Hf(NEtMe)4", "ωB97M-V": 6.86, "PBE0-D3(BJ)": 6.66, "r²SCAN-D4": 6.5, "B2GP-PLYP-D3(BJ)": 6.81}], "agreement": {"margin": 0.05, "all methods": {"on_each_member's_sign": {"agree": 3, "disagree": 0}, "on_each_pair's_order": {"agree": 1, "disagree": 0, "too_close_to_tell": 2}}, "PBE0-D3(BJ) against ωB97M-V": {"on_each_member's_sign": {"agree": 3, "disagree": 0}, "on_each_pair's_order": {"agree": 1, "disagree": 0, "too_close_to_tell": 2}, "mean_difference": -0.203, "mean_absolute_difference_as_percent_of_the_mean_size": 2.9, "mean_absolute_difference_in_changes_between_members_as_percent_of_their_mean_size": 11.1}, "r²SCAN-D4 against ωB97M-V": {"on_each_member's_sign": {"agree": 3, "disagree": 0}, "on_each_pair's_order": {"agree": 2, "disagree": 0, "too_close_to_tell": 1}, "mean_difference": -0.367, "mean_absolute_difference_as_percent_of_the_mean_size": 5.3, "mean_absolute_difference_in_changes_between_members_as_percent_of_their_mean_size": 22.2}, "B2GP-PLYP-D3(BJ) against ωB97M-V": {"on_each_member's_sign": {"agree": 3, "disagree": 0}, "on_each_pair's_order": {"agree": 1, "disagree": 0, "too_close_to_tell": 2}, "mean_difference": -0.0567, "mean_absolute_difference_as_percent_of_the_mean_size": 0.8, "mean_absolute_difference_in_changes_between_members_as_percent_of_their_mean_size": 11.1}}}, {"quantity": "the adiabatic electron affinity, in eV", "methods_and_checks": ["Single points in PySCF, in a triple-zeta basis with diffuse functions (quadruple zeta for CCSD(T)), on ωB97X-D3(BJ) structures, with a shared spin–orbit shift and, unless the value is vertical, zero-point energy. A member may never have been made. Each ion has the lowest form that any start reached. Other isomers weren't searched for, and may lie lower. The check that follows covers only the members that are marked as within it. On 36 measured adiabatic electron affinities of transition metals' compounds (mostly oxides and carbonyls, with only two halides), ωB97M-V is off by a mean of 0.20 eV (9.8%), which passes the limit of 12% that was set beforehand, as do its trends."], "members": [{"member": "Hf(NMe2)4", "note": "In ωB97M-V the anion lies above the neutral and a free electron, so it's at best metastable.", "ωB97M-V": -0.72, "PBE0-D3(BJ)": -0.66, "r²SCAN-D4": -0.55, "B2GP-PLYP-D3(BJ)": -0.73}, {"member": "Hf(NMe2)3(NEtMe)", "note": "In ωB97M-V the anion lies above the neutral and a free electron, so it's at best metastable.", "ωB97M-V": -0.72, "PBE0-D3(BJ)": -0.66, "r²SCAN-D4": -0.56, "B2GP-PLYP-D3(BJ)": -0.75}, {"member": "Hf(NEtMe)4", "note": "In ωB97M-V the anion lies above the neutral and a free electron, so it's at best metastable. Hf(NEtMe)4⁻ holds its electron so weakly that more diffuse functions might bind it markedly more.", "ωB97M-V": -0.73, "PBE0-D3(BJ)": -0.66, "r²SCAN-D4": -0.57, "B2GP-PLYP-D3(BJ)": -0.84}], "agreement": {"margin": 0.05, "all methods": {"on_each_member's_sign": {"agree": 3, "disagree": 0}, "on_each_pair's_order": {"agree": 0, "disagree": 0, "too_close_to_tell": 3}}, "PBE0-D3(BJ) against ωB97M-V": {"on_each_member's_sign": {"agree": 3, "disagree": 0}, "on_each_pair's_order": {"agree": 0, "disagree": 0, "too_close_to_tell": 3}, "mean_difference": 0.0633, "mean_absolute_difference_as_percent_of_the_mean_size": 8.8, "mean_absolute_difference_in_changes_between_members_as_percent_of_their_mean_size": null}, "r²SCAN-D4 against ωB97M-V": {"on_each_member's_sign": {"agree": 3, "disagree": 0}, "on_each_pair's_order": {"agree": 0, "disagree": 0, "too_close_to_tell": 3}, "mean_difference": 0.163, "mean_absolute_difference_as_percent_of_the_mean_size": 22.6, "mean_absolute_difference_in_changes_between_members_as_percent_of_their_mean_size": null}, "B2GP-PLYP-D3(BJ) against ωB97M-V": {"on_each_member's_sign": {"agree": 3, "disagree": 0}, "on_each_pair's_order": {"agree": 0, "disagree": 0, "too_close_to_tell": 3}, "mean_difference": -0.05, "mean_absolute_difference_as_percent_of_the_mean_size": 6.9, "mean_absolute_difference_in_changes_between_members_as_percent_of_their_mean_size": null}}}, {"quantity": "the peak of the total cross section for ionisation by electrons, in Å²", "methods_and_checks": ["The binary-encounter-Bethe (BEB) model, on PySCF's Hartree–Fock orbitals with its threshold moved to DFT's ionisation energy, or on G₀W₀'s levels from ωB97X-D3(BJ). Both have core potentials beyond Ne. On 1 measured peak cross section of a transition metal's compound, BEB on Hartree–Fock's levels is off by 0.30 Å² (2.0%), but that is too few to judge."], "members": [{"member": "Hf(NMe2)4", "BEB on Hartree–Fock's levels": 35.7, "BEB on G₀W₀'s levels": 40.8}, {"member": "Hf(NMe2)3(NEtMe)", "BEB on Hartree–Fock's levels": 38.3, "BEB on G₀W₀'s levels": 43.8}, {"member": "Hf(NEtMe)4", "BEB on Hartree–Fock's levels": 45.9, "BEB on G₀W₀'s levels": 52.8}], "agreement": {"BEB on G₀W₀'s levels against BEB on Hartree–Fock's levels": {"on_each_member's_sign": {"agree": 3, "disagree": 0}, "on_each_pair's_order": {"agree": 3, "disagree": 0}, "mean_difference": 5.83, "mean_absolute_difference_as_percent_of_the_mean_size": 14.6, "mean_absolute_difference_in_changes_between_members_as_percent_of_their_mean_size": 17.6}}}, {"quantity": "the mean static electronic polarisability, in Å³", "methods_and_checks": ["ωB97M-V without its VV10 term, in PySCF, with all electrons in x2c-TZVPPall and diffuse functions. The polarisability is the electronic part alone, from the dipole in small static fields. The check that follows covers only the members that are marked as within it. On 16 measured polarisabilities (of hydrides, halides, three metallocenes and OsO4), ωB97M-V is off by a mean of 0.31 Å³ (3.6%), which passes the limit of 6% that was set beforehand, as do its trends."], "members": [{"member": "Hf(NMe2)4", "ωB97M-V": 27.3}, {"member": "Hf(NMe2)3(NEtMe)", "ωB97M-V": 29.0}, {"member": "Hf(NEtMe)4", "ωB97M-V": 34.1}]}]}